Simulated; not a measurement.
{"formula": "C11H7NO2", "space_group": "P-1", "property": "relaxed structure and formation energy", "method": {"name": "r²SCAN+rVV10", "program": "dft", "known_error": "On molecular and organic crystals with hydrogen in our tests, none with a Hubbard U, it put 14 formation energies 0.1 eV per atom below their measured enthalpies, and made volumes 5% too small, on average. Its competing phases and elements may have used any of our builds. Put on one zero, their energies agreed within 0.13 meV per atom in nine of ten, but about one magnetic run in fifty ended in another state."}, "notes": ["The hull is built from a list of measured and predicted phases of these elements, in the same method. Most of those were relaxed by a learned potential and then loosely by DFT, which in a few left the potential's cell as it was.", "The formation energy leaves out zero-point energy, which matters with so much hydrogen.", "The cohesive energy is relative to free atoms, and not to free molecules.", "An organic compound can lie far above the hull and still keep, since its bonds change only over high barriers.", "The groups are judged by their atoms' distances, and leave out bonds to metals.", "A label such as C1 counts that element's sites, in the structure's order.", "The formation energy is relative to graphite, H₂ molecules, O₂ molecules and N₂ molecules.", "Our list of phases has no other structure of this formula, so none was compared."], "caution": "Some of these results are doubtful; see the notes after them.", "structure": {"cell": {"a": 6.988, "b": 7.905, "c": 8.416, "alpha": 79.38, "beta": 84.93, "gamma": 63.55}, "sites": [["C", "2i", 0.0488, 0.3019, 0.3466], ["C", "2i", 0.1322, 0.6242, 0.6046], ["C", "2i", 0.1313, 0.1995, 0.7806], ["C", "2i", 0.1663, 0.0219, 0.747], ["C", "2i", 0.1726, 0.2239, 0.9326], ["C", "2i", 0.2451, 0.8609, 0.8667], ["C", "2i", 0.2499, 0.0633, 0.0505], ["C", "2i", 0.2687, 0.2098, 0.2898], ["C", "2i", 0.2863, 0.883, 0.0178], ["C", "2i", 0.3632, 0.746, 0.1654], ["C", "2i", 0.3734, 0.865, 0.2902], ["H", "2i", 0.0706, 0.3232, 0.6862], ["H", "2i", 0.1342, 0.0088, 0.6275], ["H", "2i", 0.1452, 0.364, 0.9544], ["H", "2i", 0.2936, 0.5574, 0.5628], ["H", "2i", 0.2757, 0.7208, 0.8432], ["H", "2i", 0.311, 0.3121, 0.207], ["H", "2i", 0.3794, 0.1547, 0.3912], ["O", "2i", 0.4093, 0.5766, 0.1978], ["O", "2i", 0.4295, 0.8055, 0.4299], ["N", "2i", 0.3054, 0.049, 0.2102]], "relaxed_in": "r²SCAN+rVV10", "before_relaxation": {"source": "a measured one from the Crystallography Open Database", "space_group": "P-1", "cell": {"a": 7.094, "b": 7.945, "c": 8.566, "alpha": 80.46, "beta": 85.76, "gamma": 63.88}, "sites": [["C", "2i", 0.0499, 0.2998, 0.35], ["C", "2i", 0.1255, 0.6289, 0.603], ["C", "2i", 0.1367, 0.1959, 0.7901], ["C", "2i", 0.1719, 0.0202, 0.7548], ["C", "2i", 0.1753, 0.221, 0.9407], ["C", "2i", 0.2481, 0.8609, 0.871], ["C", "2i", 0.2502, 0.0626, 0.0548], ["C", "2i", 0.2676, 0.2094, 0.2938], ["C", "2i", 0.2867, 0.8839, 0.0207], ["C", "2i", 0.3621, 0.7483, 0.1657], ["C", "2i", 0.3703, 0.8674, 0.2902], ["H", "2i", 0.0847, 0.3028, 0.7094], ["H", "2i", 0.144, 0.0084, 0.6514], ["H", "2i", 0.151, 0.3421, 0.9632], ["H", "2i", 0.2657, 0.572, 0.5654], ["H", "2i", 0.2729, 0.7398, 0.8483], ["H", "2i", 0.2986, 0.3039, 0.2198], ["H", "2i", 0.3644, 0.1648, 0.3849], ["O", "2i", 0.4089, 0.5807, 0.195], ["O", "2i", 0.4244, 0.8091, 0.4271], ["N", "2i", 0.3035, 0.049, 0.2136]]}}, "values": {"formation_energy_eV_per_atom": -0.034, "energy_above_hull_meV_per_atom": 343, "cohesive_energy_eV_per_atom": 5.35, "band_gap_eV": 1.93, "gap_is_direct": false, "least_direct_gap_eV": 1.98, "density_g_per_cm3": 1.5, "volume_Å3_per_atom": 9.74, "magnetic_order": "none", "covalent_groups_of_non_metals_per_formula_unit": {"C11H7NO2": 1}, "dimensions_of_bonding": 0, "is_polar": false, "nearest_neighbours_Å": {"C–H": 1.07, "C–C": 1.2, "C–O": 1.21, "C–N": 1.37}, "neighbours": {"C1": "2 C at 1.20 and 1.46 Å (179° apart)", "C2": "1 H at 1.07 Å and 1 C at 1.20 Å", "C3, C4, C5 and C6": "1 H at 1.08 Å and 2 C at 1.38 to 1.40 Å (C–C–C 117 to 122°)", "C7": "2 C at 1.38 and 1.41 Å and 1 N at 1.40 Å", "C8": "2 H at 1.09 Å (106° apart), 1 C at 1.46 Å and 1 N at 1.46 Å (C–C–N 112°)", "C9": "3 C (1 at 1.39, 1 at 1.41 and 1 at 1.45 Å)", "C10": "1 O at 1.21 Å and 2 C at 1.45 and 1.56 Å", "C11": "1 O at 1.21 Å, 1 N at 1.37 Å (O–C–N 127°) and 1 C at 1.56 Å", "H1, H2, H3, H4, H5, H6 and H7": "1 C at 1.07 to 1.09 Å", "O1 and O2": "1 C at 1.21 Å", "N": "3 C (1 at 1.37, 1 at 1.40 and 1 at 1.46 Å)"}, "lowest_mixture_of_other_formulas": [{"formula": "C", "share_of_atoms": 0.524}, {"formula": "NH3·H2O", "space_group": "Pbca", "share_of_atoms": 0.333, "formation_energy_eV_per_atom": -0.675}, {"formula": "H2O", "space_group": "R-3", "share_of_atoms": 0.143, "formation_energy_eV_per_atom": -1.067, "structure_is_from": "the Materials Project"}], "energy_above_that_mixture_meV_per_atom": 343}, "measured": ["Measured at 123 K: a = 7.094 Å, b = 7.945 Å, c = 8.566 Å, α = 80.46°, β = 85.76° and γ = 63.88° (Qachchachi et al., Acta Crystallographica E, 2014; COD 2239390). The relaxed volume is 4.3% smaller. In the measured cell, the relaxed fractional coordinates put every atom but H within 0.09 Å of its measured place, and every H within 0.24 Å. A measured place of H is often rough, above all where it was found with X-rays, which hardly see H and put it too near the atom that it is bonded to.", "Measured: volume 10.18 Å³/atom (123 K, diffraction)."], "notes_on_the_results": {"notes": ["DFT reaches this structure both by itself and after a learned potential has taken the relaxation's first steps. No distortion of lower symmetry was looked for, except any that an order of spins or orbitals brings, so the crystal may be unstable against one.", "The strongest bonds, judged by their lengths, form separate C₁₁H₇O₂N groups, and the shortest contact between those is H–O at 2.25 Å. Between atoms other than H it is C–O at 3.14 Å.", "No moments survive from a start with parallel spins.", "The band gap is indirect, from the zone-boundary point k = (0.5, 0, 0.5) to the zone-boundary point k = (0, 0, 0.5). The least direct gap lies at a point near k = (0.36, 0.22, 0.46). Here k is in the reciprocal axes of the conventional cell.", "In our tests on crystals of molecules, so narrow a gap in r²SCAN+rVV10 was typically 25 to 40% narrower than HSE06's, which may itself be too narrow."]}, "run_times": {"relaxation_and_ground_state": ["The learned potential PET-MAD, first guess at the structure, which DFT may not use (42 atoms): 40 s on 4 vCPUs (AMD EPYC).", "r²SCAN+rVV10 single point, 2 runs (42 atoms, spin-polarised): 17 s (3×3×3 k-mesh) and 18 s (24 k-points) on 16 vCPUs (Intel Xeon).", "r²SCAN+rVV10 relaxation, 5 runs (42 atoms): from 6 s (36 k-points, 2 steps) to 38 s (3×3×3 k-mesh, 13 steps) on 16 vCPUs, summing to 2.0 min.", "r²SCAN+rVV10 single point with band energies, 3 runs (42 atoms, 36 k-points): from 8 s (bands at 53 k-points) to 26 s (bands at 114 k-points) on 16 vCPUs, summing to 48 s.", "Together these used 57 vCPU-minutes."]}}